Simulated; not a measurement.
{"formula": "NiPdAl", "space_group": "P4/nmm", "property": "plasma frequency and Fermi velocity", "method": {"name": "r²SCAN", "program": "The DFT code and BoltzTraP2 26.3.1", "known_error": "In our tests on 28 metals, its plasma frequencies missed the measured ones by 13% in the median and were mostly too high, most of all in the magnets Fe and FeSn, at 1.7 and 2.6 times the measured."}, "notes": ["BoltzTraP2 interpolated the bands from 224 irreducible k-points. The sums over the Fermi surface are at 300 K, without spin–orbit coupling. The plasma frequency is Drude's, unscreened. All electrons are taken to have one mean free path λ, which isn't calculated. Correlations that make electrons heavier are left out."], "structure": {"origin_choice": 2, "cell": {"a": 3.506, "c": 6.434}, "sites": [["Ni", "2a", 0.75, 0.25, 0], ["Pd", "2c", 0.25, 0.25, 0.3575], ["Al", "2c", 0.25, 0.25, 0.7463]], "relaxed_in": "r²SCAN", "starting_structure": "a calculated one from the Alexandria database"}, "values": {"plasma_frequency_eV": 5.08, "rms_fermi_velocity_1e5_m_per_s": 5.36, "resistivity_times_mean_free_path_1e-16_ohm_m2": 10.7, "lowest_plasma_frequency_eV": 4.73, "highest_plasma_frequency_eV": 5.24, "resistivity_times_mean_free_path_along_best_axis_1e-16_ohm_m2": 10.2, "resistivity_times_mean_free_path_along_worst_axis_1e-16_ohm_m2": 11.9}, "ground_state": {"method": "r²SCAN", "program": "dft", "energy_above_hull_meV_per_atom": 92, "magnetic_order": "none"}, "notes_on_the_results": {"notes": ["The plasma frequency is 5.24 eV in the ab plane and 4.73 along c, with a root mean square of 5.08. On their own k-mesh, these sums have 0.45 states per eV and atom at the Fermi level.", "The resistivity times λ is 10.2 × 10⁻¹⁶ Ω m² in the ab plane and 11.9 along c, with a harmonic mean of 10.7."]}, "run_times": {"this_property": ["r²SCAN single point with band energies, 3 runs (6 atoms, 512 k-points): from 10 s (bands at 105 k-points) to 16 s (bands at 224 k-points) on 4 vCPUs (AMD EPYC), summing to 40 s.", "BoltzTraP2, band interpolation and Boltzmann transport, 2 runs (6 atoms, 4 bands): 6 s (224 irreducible k-points) and 7 s (105 irreducible k-points) on 4 vCPUs (Intel Xeon).", "Together these used 3.5 vCPU-minutes."]}}